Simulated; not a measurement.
{"formula": "Y3IrGe3", "space_group": "C2/m", "property": "electric field gradients and quadrupole couplings", "method": {"name": "r²SCAN", "program": "dft", "known_error": "These runs use's own PAW data, which differ from the ground state's."}, "notes": ["The gradients are for atoms at rest. Vzz is the tensor's principal value of largest size. A coupling is the size of eQVzz/h, for the isotope's tabulated quadrupole moment Q (Stone, IAEA, INDC(NDS)-0833, 2021). A site's number counts its element's sites in the structure's order.", "Spin–orbit coupling is left out, which can move the gradients at and beside Ir. In our tests it moved some heavy elements' by next to nothing, and Bi's in Bi₂Se₃ by over half."], "caution": "Some of these results are doubtful; see the notes after them.", "structure": {"cell": {"a": 10.587, "b": 4.272, "c": 13.98, "beta": 109.78}, "sites": [["Y", "4i", 0.0303, 0, 0.38], ["Y", "4i", 0.1026, 0, 0.9226], ["Y", "4i", 0.2427, 0, 0.2326], ["Ir", "4i", 0.2509, 0, 0.6114], ["Ge", "4i", 0.358, 0, 0.4619], ["Ge", "4i", 0.3817, 0, 0.9258], ["Ge", "4i", 0.4668, 0, 0.7683]], "relaxed_in": "r²SCAN", "starting_structure": "a calculated one from the Alexandria database"}, "values": {"sites": {"Y1": {"Vzz_1e21_V_per_m2": -4.84, "asymmetry": 0.14}, "Y2": {"Vzz_1e21_V_per_m2": -1.68, "asymmetry": 0.79}, "Y3": {"Vzz_1e21_V_per_m2": 3.36, "asymmetry": 0.05}, "Ir": {"Vzz_1e21_V_per_m2": 22.0, "asymmetry": 0.36, "Vzz_axis": "towards a neighbouring Ge", "isotope": "191Ir", "quadrupole_coupling_size_MHz": 434, "highest_NQR_line_MHz": 222}, "Ge1": {"Vzz_1e21_V_per_m2": 10.1, "asymmetry": 0.84, "isotope": "73Ge", "quadrupole_coupling_size_MHz": 47.7, "highest_NQR_line_MHz": 7.47}, "Ge2": {"Vzz_1e21_V_per_m2": -8.95, "asymmetry": 0.27, "isotope": "73Ge", "quadrupole_coupling_size_MHz": 42.4, "highest_NQR_line_MHz": 7.03}, "Ge3": {"Vzz_1e21_V_per_m2": 9.13, "asymmetry": 0.29, "isotope": "73Ge", "quadrupole_coupling_size_MHz": 43.3, "highest_NQR_line_MHz": 7.17}}}, "ground_state": {"method": "r²SCAN", "program": "dft", "energy_above_hull_meV_per_atom": 12, "magnetic_order": "none"}, "notes_on_the_results": {"notes": ["By Löwdin's projections in the DFT code, Ir's d orbitals hold 8.10 electrons, and dxy + dx²−y² − (dxz + dyz)/2 − dz² is −0.03, with z along the axis of Vzz. These counts move charge from anions to cations, so they compare only between sites with like neighbours, and to about 0.03 electron. A positive imbalance makes Vzz more positive, but uneven p orbitals, which aren't counted, often outweigh it.", "The gradient at Ir is less sure than the known error says.", "At Y1, Y2, Y3, Ge1, Ge2 and Ge3, a coarser mesh of k-points may change the gradient by up to a quarter, or by 0.04 × 10²¹ V/m² where it is small.", "Where the asymmetry is near 1, Vzz's sign and axis say little."]}, "run_times": {"this_property": ["r²SCAN single point with electric field gradients (14 atoms, 735 k-points): 47 s on 16 vCPUs (Intel Xeon).", "r²SCAN single point with electric field gradients on a coarser k-mesh as a check (14 atoms, 288 k-points): 3.0 min on 4 vCPUs (Intel Xeon).", "r²SCAN single point (14 atoms, 288 k-points): 23 s on 16 vCPUs (AMD EPYC).", "Together these used 31 vCPU-minutes."]}}